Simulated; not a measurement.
{"formula": "KIBr", "space_group": "C2/m", "property": "electric field gradients and quadrupole couplings", "method": {"name": "r²SCAN+rVV10", "program": "dft", "known_error": "In our tests on 74 crystals, 83 quadrupole couplings of various elements lay typically 10% from the measured ones, and within 25% four times in five, though small ones can be far off."}, "notes": ["The gradients are for atoms at rest. Vzz is the tensor's principal value of largest size. A coupling is the size of eQVzz/h, for the isotope's tabulated quadrupole moment Q (Stone, IAEA, INDC(NDS)-0833, 2021).", "Spin–orbit coupling is left out, which can move the gradients at and beside I. In our tests it moved some heavy elements' by next to nothing, and Bi's in Bi₂Se₃ by over half.", "The remaining notes are on the crystal's structure and ground state.", "The gap of a halide in r²SCAN+rVV10 is typically 25 to 35% too narrow, by our tests.", "With spin–orbit coupling a gap in r²SCAN+rVV10 is usually too narrow, so it needn't be nearer the real one than the gap without."], "values": {"sites": {"K": {"Vzz_1e21_V_per_m2": 0.95, "asymmetry": 0.27, "isotope": "39K", "quadrupole_coupling_size_MHz": 1.39, "highest_NQR_line_MHz": 0.705}, "I": {"Vzz_1e21_V_per_m2": 123, "asymmetry": 0.01, "isotope": "127I", "quadrupole_coupling_size_MHz": 2050, "highest_NQR_line_MHz": 615}, "Br": {"Vzz_1e21_V_per_m2": 11.6, "asymmetry": 0.05, "Vzz_axis": "towards a neighbouring I", "isotope": "79Br", "quadrupole_coupling_size_MHz": 86.9, "highest_NQR_line_MHz": 43.5}}}, "structure": {"cell": {"a": 22.899, "b": 4.564, "c": 4.573, "beta": 93.54}, "sites": [["K", "4i", 0.168, 0, 0.2194], ["I", "4i", 0.444, 0, 0.1006], ["Br", "4i", 0.3121, 0, 0.2813]], "relaxed_in": "r²SCAN+rVV10", "starting_structure": "a calculated one from the Alexandria database"}, "ground_state": {"method": "r²SCAN+rVV10", "program": "dft", "energy_above_hull_meV_per_atom": 24, "magnetic_order": "none"}, "notes_on_the_results": {"notes": ["By Löwdin's projections, Br's p orbital along the axis of Vzz holds 1.82 electrons, and the two across it 1.94 each on average. These counts move charge from anions to cations, so they compare only between sites with like neighbours, and to about 0.03 electron. In our tests an imbalance of under 0.2 electron followed the gradient poorly.", "The remaining notes are on the crystal's structure and ground state.", "The crystal's relaxation began in space group P-1 with 6 atoms in the primitive cell, and ended within 0.03 Å of the higher symmetry of space group C2/m."]}, "run_times": {"this_property": ["r²SCAN+rVV10 single point with electric field gradients (6 atoms, 168 k-points): 7 s on 16 vCPUs (Intel Xeon).", "r²SCAN+rVV10 single point (6 atoms, 168 k-points): 14 s on 16 vCPUs (Intel Xeon).", "Together these used 5.6 vCPU-minutes."]}}